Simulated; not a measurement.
{"formula": "CeNiSn2", "space_group": "Cmcm", "property": "a calculation that gave no result", "of": {"calculation": "the vibrations' shifts with pressure"}, "method": {"name": "the vibrations' shifts with pressure, for the crystal as relaxed in r²SCAN", "program": "dft"}, "notes": ["The remaining notes are on the crystal's structure and ground state.", "r²SCAN leaves the 4f electron of trivalent Ce at the Fermi level, which can make an insulator a metal. A partly filled 4f shell has several states in r²SCAN, and a calculation can end in one that is up to 0.1 eV per atom above the lowest.", "r²SCAN can give a metal moments that are too large, or that the real one lacks, and can choose the wrong order."], "caution": "The crystal's structure or ground state is in some doubt; see the notes after the results.", "structure": {"cell": {"a": 4.49, "b": 18.172, "c": 4.533}, "sites": [["Ce", "4c", 0, 0.1108, 0.25], ["Ni", "4c", 0, 0.3179, 0.25], ["Sn", "4c", 0, 0.4534, 0.25], ["Sn", "4c", 0, 0.7493, 0.25]], "relaxed_in": "r²SCAN", "starting_structure": "a calculated one from the Materials Project"}, "ground_state": {"method": "r²SCAN", "program": "dft", "energy_above_hull_meV_per_atom": 0, "magnetic_order": "antiferromagnetic", "kind_of_order_is_decided_in_this_method": false}, "notes_on_the_results": {"notes": ["It was stopped before it finished.", "The remaining notes are on the crystal's structure and ground state.", "The magnetic order is undecided, since the states that were compared may fill their orbitals differently."]}, "run_times": {"this_calculation": ["r²SCAN relaxation in a fixed cell, 6 runs (16 atoms, 240 k-points, spin-polarised): from 31 min (3 steps) to 42 min (9 steps) on 16 vCPUs, summing to 3.6 h.", "r²SCAN relaxation in a fixed cell, 3 runs (16 atoms, 240 k-points, spin-polarised): from 70 min (3 steps) to 2.3 h (9 steps) on 32 vCPUs (Intel Xeon), summing to 5.5 h.", "r²SCAN relaxation in a fixed cell, with its SCF unconverged, 3 runs (16 atoms, 240 k-points, spin-polarised): 11 to 12 min each on 16 vCPUs (AMD EPYC), summing to 34 min.", "r²SCAN finite-difference Γ-point phonons with their ground state (16 atoms, 240 k-points, spin-polarised): 4.8 h on 32 vCPUs (Intel Xeon).", "r²SCAN finite-difference Γ-point phonons with their ground state, with its SCF unconverged (16 atoms, 240 k-points, spin-polarised): 6.3 min on 32 vCPUs (Intel Xeon).", "r²SCAN finite-difference Γ-point phonons with their ground state, unfinished (16 atoms, 240 k-points, spin-polarised): 5.2 h on 32 vCPUs (Intel Xeon).", "Together these used 563 vCPU-hours."]}}